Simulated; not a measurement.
{"formula": "MgMn5Ti(PO4)6", "space_group": "P1", "property": "relaxed structure and formation energy", "method": {"name": "r²SCAN+U (U = 1.7 eV on Mn and 1.4 eV on Ti)", "program": "dft", "known_error": "On oxides and halides with a U in our tests, it missed measured formation enthalpies by 0.03 eV per atom and volumes by 1% on average. Its competing phases and elements may have used any of our builds. Put on one zero, their energies agreed within 0.13 meV per atom in nine of ten, but about one magnetic run in fifty ended in another state."}, "notes": ["The hull is built from a list of measured and predicted phases of these elements, in the same method. Most of those were relaxed by a learned potential and then loosely by DFT, which in a few left the potential's cell as it was.", "The energies of the metals with a U, and of O₂, F₂ and Cl₂, each have a shift that is fitted to measured formation enthalpies.", "A label such as Mn1 counts that element's sites, in the structure's order.", "The formation energy is relative to hcp Mg, Mn's fitted energy, Ti's fitted energy, black P (measured enthalpies usually start from red P or else from white P, which lies higher) and O₂'s fitted energy.", "In our tests on oxides of divalent Mn or Ni, the gap in r²SCAN with a U was mostly too narrow, by up to 1.8 eV.", "r²SCAN+U can choose the wrong magnetic order, or give one to a crystal that really has none."], "caution": "Some of these results are doubtful; see the notes after them.", "values": {"formation_energy_eV_per_atom": -2.508, "energy_above_hull_meV_per_atom": 43, "band_gap_eV": 0.31, "gap_is_direct": false, "least_direct_gap_eV": 0.35, "density_g_per_cm3": 3.33, "volume_Å3_per_atom": 12.37, "magnetic_order": "ferrimagnetic", "kind_of_order_is_decided_in_this_method": false, "net_moment_μB_per_formula_unit": 13.0, "dimensions_of_bonding": 3, "is_polar": true, "nearest_neighbours_Å": {"P–O": 1.49, "Ti–O": 1.86, "Mn–O": 1.87, "Mg–O": 2.02}, "neighbours": {"Mg": "6 O at 2.02 to 2.36 Å", "Mn1": "6 O (5 at 1.98 to 2.25 and 1 at 2.73 Å) [MnO₆ octahedron, uneven bonds, angles 65 to 114°]", "Mn2": "6 O (5 at 2.09 to 2.27 and 1 at 2.81 Å) [1 more O at 3.31 Å]", "Mn3": "6 O at 1.89 to 2.34 Å [MnO₆ octahedron, uneven bonds, angles 76 to 101°]", "Mn4": "6 O at 2.11 to 2.36 Å", "Mn5": "6 O at 1.87 to 2.28 Å [MnO₆ octahedron, uneven bonds, angles 75 to 105°]", "Ti": "6 O at 1.86 to 2.02 Å [TiO₆ octahedron, angles 79 to 98°]", "P1, P2, P3, P4, P5 and P6": "4 O at 1.49 to 1.59 Å", "O1, O13 and O22": "1 P at 1.52 to 1.53 Å and 2 Mn at 2.09 to 2.34 Å", "O2": "1 P at 1.56 Å, 2 Mn at 2.02 and 2.81 Å and 1 Mg at 2.36 Å", "O3, O4, O5, O7 and O8": "1 P at 1.49 to 1.52 Å and 1 Mn at 1.89 to 2.11 Å (P–O–Mn 137 to 160°)", "O6 and O17": "1 P at 1.53 to 1.54 Å, 1 Mg at 2.02 to 2.05 Å and 1 Mn at 2.21 Å", "O9, O10 and O11": "1 P at 1.56 to 1.57 Å, 1 Ti at 1.99 to 2.02 Å and 1 Mn at 2.19 to 2.27 Å", "O12 and O14": "1 P at 1.55 Å and 2 Mn (1 at 1.92 to 1.96 and 1 at 2.23 Å)", "O15 and O16": "1 P at 1.53 Å and 1 Mn at 1.87 to 1.88 Å (P–O–Mn 154 to 173°)", "O18, O19 and O20": "1 P at 1.52 to 1.54 Å and 1 Ti at 1.86 to 1.90 Å (P–O–Ti 151 to 161°)", "O21 and O24": "1 P at 1.55 to 1.59 Å, 1 Mg at 2.14 to 2.16 Å and 2 Mn at 2.04 to 2.36 Å", "O23": "1 P at 1.55 Å, 1 Mg at 2.06 Å and 2 Mn at 2.30 and 2.73 Å"}, "shortest_distances_of_other_pairs_Å": {"Mn–Ti": 2.98, "Mn–Mn": 3.01, "Mg–Mn": 3.03}, "lowest_mixture_of_other_formulas": [{"formula": "MnPO4", "space_group": "P2_1/c", "share_of_atoms": 0.324, "formation_energy_eV_per_atom": -2.34, "structure_is_by_analogy": true}, {"formula": "MgTi2O2(PO4)2", "space_group": "P2_1/c", "share_of_atoms": 0.203, "formation_energy_eV_per_atom": -2.976, "structure_is_from": "the Materials Project"}, {"formula": "Mn3(PO4)2", "space_group": "P2_1/c", "share_of_atoms": 0.176, "formation_energy_eV_per_atom": -2.431, "structure_is_from": "the Materials Project"}, {"formula": "Mn2P2O7", "space_group": "C2/m", "share_of_atoms": 0.149, "formation_energy_eV_per_atom": -2.459}, {"formula": "MgMnP2O7", "space_group": "C2", "share_of_atoms": 0.149, "formation_energy_eV_per_atom": -2.666, "structure_is_from": "the Materials Project"}], "energy_above_that_mixture_meV_per_atom": 43}, "structure": {"cell": {"a": 8.461, "b": 8.688, "c": 8.696, "alpha": 60.55, "beta": 59.08, "gamma": 62.25}, "sites": [["Mg", "1a", 0.0022, 0.002, -0.0014], ["Mn", "1a", 0.2102, 0.9625, 0.2299], ["Mn", "1a", 0.262, 0.5867, 0.8907], ["Mn", "1a", 0.3214, 0.2861, 0.4979], ["Mn", "1a", 0.7524, 0.138, 0.3749], ["Mn", "1a", 0.8007, 0.7804, 0.0148], ["Ti", "1a", 0.6885, 0.4967, 0.7118], ["P", "1a", 0.0043, 0.3936, 0.8866], ["P", "1a", -0.0075, 0.1019, 0.6124], ["P", "1a", 0.4872, 0.8823, 0.822], ["P", "1a", 0.4916, 0.5834, 0.4236], ["P", "1a", 0.5236, 0.1782, 0.1189], ["P", "1a", 1.0024, 0.6789, 0.3076], ["O", "1a", 0.0265, 0.5273, 0.9358], ["O", "1a", -0.0128, 0.919, 0.7864], ["O", "1a", 0.1817, 0.53, 0.3277], ["O", "1a", 0.1893, 0.3302, 0.7326], ["O", "1a", 0.1817, 0.1285, 0.5609], ["O", "1a", 0.2799, 0.9434, 0.9565], ["O", "1a", 0.3032, 0.7202, 0.4143], ["O", "1a", 0.3598, 0.1218, 0.1617], ["O", "1a", 0.4916, 0.7155, 0.7938], ["O", "1a", 0.492, 0.5454, 0.6192], ["O", "1a", 0.5097, 0.3722, 0.961], ["O", "1a", 0.5195, 0.3938, 0.4229], ["O", "1a", 0.539, 0.0322, 0.6307], ["O", "1a", 0.5165, 0.2004, 0.2887], ["O", "1a", 0.6268, 0.8231, 0.9163], ["O", "1a", 0.6687, 0.6441, 0.2611], ["O", "1a", 0.7209, 0.0407, 0.0596], ["O", "1a", 0.8198, 0.629, 0.4656], ["O", "1a", 0.8381, 0.4929, 0.8138], ["O", "1a", 0.8265, 0.2626, 0.6781], ["O", "1a", 0.9767, 0.8748, 0.29], ["O", "1a", 0.9743, 0.0907, 0.4532], ["O", "1a", 0.9526, 0.2241, 0.062], ["O", "1a", 1.0101, 0.7168, 0.1053]], "relaxed_in": "r²SCAN+U (U = 1.7 eV on Mn and 1.4 eV on Ti)", "before_relaxation": {"source": "a calculated one from the Materials Project", "space_group": "P1", "cell": {"a": 8.581, "b": 8.751, "c": 8.752, "alpha": 61.06, "beta": 60.71, "gamma": 60.84}, "sites": [["Mg", "1a", 0, 0, 0], ["Mn", "1a", 0.1982, 0.9816, 0.2258], ["Mn", "1a", 0.2557, 0.6198, 0.8552], ["Mn", "1a", 0.3214, 0.287, 0.4908], ["Mn", "1a", 0.7443, 0.1226, 0.3922], ["Mn", "1a", 0.7953, 0.7685, 0.0282], ["Ti", "1a", 0.6875, 0.4936, 0.7152], ["P", "1a", 0.0044, 0.3921, 0.8887], ["P", "1a", 0.0118, 0.1001, 0.6065], ["P", "1a", 0.4817, 0.8837, 0.8234], ["P", "1a", 0.492, 0.5796, 0.4212], ["P", "1a", 0.527, 0.1782, 0.1066], ["P", "1a", 0.9911, 0.6805, 0.3169], ["O", "1a", 0.0244, 0.5377, 0.9254], ["O", "1a", 0.0396, 0.9222, 0.779], ["O", "1a", 0.1766, 0.5367, 0.3366], ["O", "1a", 0.1787, 0.3276, 0.7339], ["O", "1a", 0.1936, 0.1487, 0.5097], ["O", "1a", 0.281, 0.9392, 0.9623], ["O", "1a", 0.3089, 0.729, 0.3993], ["O", "1a", 0.3662, 0.1246, 0.146], ["O", "1a", 0.4893, 0.7165, 0.7931], ["O", "1a", 0.4927, 0.5478, 0.6146], ["O", "1a", 0.5117, 0.3715, 0.9496], ["O", "1a", 0.5116, 0.3858, 0.4336], ["O", "1a", 0.5189, 0.0345, 0.6337], ["O", "1a", 0.5287, 0.1979, 0.2743], ["O", "1a", 0.6379, 0.8344, 0.896], ["O", "1a", 0.673, 0.6158, 0.268], ["O", "1a", 0.7239, 0.0324, 0.0468], ["O", "1a", 0.8167, 0.632, 0.4744], ["O", "1a", 0.8252, 0.4868, 0.8309], ["O", "1a", 0.8445, 0.2593, 0.68], ["O", "1a", 0.9631, 0.8822, 0.29], ["O", "1a", 0.9681, 0.0742, 0.4713], ["O", "1a", 0.968, 0.2225, 0.0649], ["O", "1a", 0.9994, 0.7073, 0.1183]]}}, "notes_on_the_results": {"notes": ["DFT reaches this structure both by itself and after a learned potential has taken the relaxation's first steps. No distortion of lower symmetry was looked for, except any that an order of spins or orbitals brings, so the crystal may be unstable against one.", "The crystal's relaxation moved far from the starting structure.", "Through its 6 O, Mg shares faces with 2 Mn, edges with 2 Mn and 1 P, and corners with 4 P. Through its 6 O, each Mn shares faces with 0 to 1 Mg, 1 to 2 Mn and 0 to 1 Ti, an edge with 0 to 1 Mg, and corners with 6 P. Through its 6 O, Ti shares a face with 1 Mn, and corners with 6 P. Through their 4 O, P1 to P3 and P5 each share corners with 1 Mg, 5 Mn and 1 Ti. Through its 4 O, P4 shares corners with 5 Mn and 1 Ti. Through its 4 O, P6 shares an edge with 1 Mg, and corners with 5 Mn and 1 Ti.", "No other structure of this formula was found to lie lower.", "The magnetic order is undecided, since the lowest states are too close to rank with confidence.", "Occupations of the d shells' natural orbitals, out of 1 for each spin, with U = 1.7 eV on Mn and 1.4 eV on Ti: Mn1, majority 1.00 × 2, 0.99 × 2, 0.98 and minority 0.09, 0.06, 0.03 × 3; Mn2, majority 1.00 × 2, 0.99 × 2, 0.98 and minority 0.08, 0.06, 0.02 × 3; Mn3, majority 0.99 × 3, 0.98, 0.41 and minority 0.23, 0.13, 0.09, 0.06, 0.05; Mn4, majority 1.00 × 2, 0.99 × 3 and minority 0.08, 0.06, 0.03, 0.02 × 2. Other sites are left out.", "The electrons with a U may settle in several states, and this is the lowest that a search found in this cell.", "The band gap is indirect, from the zone-boundary point k = (0.5, 0, 0) to the zone-boundary point k = (0.5, 0, 0.5). Both edges of the gap belong to the majority spin. The least direct gap within one spin lies at the zone-boundary point k = (0.5, 0, 0.5). Here k is in the reciprocal axes of the conventional cell."]}, "run_times": {"relaxation_and_ground_state": ["The learned potential PET-OMat, first guess at the structure, which DFT may not use (37 atoms): 17 s on 4 vCPUs (AMD EPYC).", "r²SCAN+U single point, 64 runs (spin-polarised): from 19 s (37 atoms, 3×3×3 k-mesh, light settings) to 6.1 min (74 atoms, 72 k-points) on 16 vCPUs, summing to 63 min.", "r²SCAN+U search for the lowest filling of the orbitals, 2 runs (37 atoms, 8 k-points, spin-polarised, light settings): 65 s to 2.0 min each on 16 vCPUs (AMD EPYC).", "r²SCAN+U search for the lowest filling of the orbitals (37 atoms, 8 k-points, spin-polarised, light settings): 58 s on 4 vCPUs (AMD EPYC).", "r²SCAN+U relaxation, 4 runs (spin-polarised): from 2.0 min (37 atoms, 3×3×3 k-mesh, 12 steps) to 4.0 min (74 atoms, 24 k-points, 8 steps) on 16 vCPUs (AMD EPYC), summing to 10 min.", "r²SCAN+U single point with band energies, 3 runs (37 atoms, 144 k-points, spin-polarised): from 2.1 min (bands at 15 k-points) to 4.7 min (bands at 161 k-points) on 16 vCPUs (AMD EPYC), summing to 9.4 min.", "Together these used 23 vCPU-hours."]}}